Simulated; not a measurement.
{"formula": "HfZrO4", "space_group": "P2_1", "property": "refractive index and optical absorption", "method": {"name": "r²SCAN by independent particles, moved to HSE06's gap, without excitons, local fields, phonons or spin–orbit coupling", "program": "dft", "known_error": "In our tests on 54 crystals with direct gaps over 1.2 eV, it missed the refractive index measured below the gap by 3% on average, while Abbe numbers were about a quarter too high, and absorption near the edge was often only half the measured."}, "notes": ["Coordinates of k are in the reciprocal axes of the conventional cell.", "The remaining notes are on the crystal's structure and ground state.", "The gap in r²SCAN is typically 20 to 30% too narrow, by our tests."], "values": {"refractive_index_at_long_wavelengths": 2.12, "electronic_permittivity": 4.49, "refractive_index_at_589_nm": 2.16, "refractive_index_at_589_nm_by_polarisation": {"at 3° from c": 2.13, "along b": 2.14, "nearly perpendicular to the bc plane": 2.19}, "birefringence_at_long_wavelengths": 0.055, "birefringence_at_589_nm": 0.06, "abbe_number": 44, "onset_of_direct_absorption_at_1_per_μm_eV": 6.01, "onset_above_band_gap_eV": 0.3, "onset_of_direct_absorption_at_10_per_μm_eV": 6.26, "direct_absorption_at_589_nm_per_μm": 0, "efficiency_of_an_ideal_solar_cell_0.5_μm_thick_by_direct_absorption_percent": 0.0}, "structure": {"cell": {"a": 5.051, "b": 5.078, "c": 5.267, "beta": 90.03}, "sites": [["Hf", "2a", 0.2324, 0, 0.032], ["Zr", "2a", 0.2341, 0.5011, 0.4687], ["O", "2a", 0.0367, 0.2498, 0.7327], ["O", "2a", 0.0386, 0.7501, 0.7709], ["O", "2a", 0.428, 0.1387, 0.3662], ["O", "2a", 0.4338, 0.6433, 0.133]], "relaxed_in": "r²SCAN", "starting_structure": "an ordered model of a disordered alloy, made by putting other elements into a structure from the Materials Project or the Crystallography Open Database and relaxing it with the learned potential PET-OMat"}, "ground_state": {"method": "r²SCAN", "program": "dft", "energy_above_hull_meV_per_atom": 19, "magnetic_order": "none"}, "notes_on_the_results": {"notes": ["Every transition is moved up by 1.14 eV, which makes the least direct gap 5.85 eV, as in HSE06. The band gap in HSE06 is 5.71 eV, and without phonons nothing is absorbed between the two.", "The transition across r²SCAN's least direct gap, at a point near k = (0.49, 0, −0.07), is weak: its Kane energy 2|p|²/m is 0.02 eV, as a mean over polarisations. The first transition at that point whose mean Kane energy is 1 eV or more lies 1.18 eV higher.", "Some polarisation reaches 1 per μm at 5.97 eV, and at 6.05 eV all of them do, a spread of 0.08 eV. The first polarisation lies at 33° from c and the last along b, 90° apart.", "Up to 13 eV, the mean ε₂, smoothed, has peaks of 6.8 at 8.7 eV and 7.3 at 10.5 eV.", "The onsets share the error of HSE06's gap. In our tests on crystals other than halides to which it gave 4 to 6 eV, HSE06 missed 14 measured band gaps by 0.4 eV on average, nearly always too narrow, and 28 edges of absorption by as much, either way."]}, "run_times": {"this_property": ["HSE06 single point with band energies (12 atoms, 36 k-points, bands at 9 k-points): 18 s on 16 vCPUs (AMD EPYC).", "r²SCAN single point with independent-particle optics, 2 runs (12 atoms, 128 k-points): 31 s (1 k-point for the optics, 42 empty bands) and 8.9 min (52 empty bands) on 4 vCPUs (AMD EPYC).", "Together these used 43 vCPU-minutes."]}}